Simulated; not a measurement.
{"material": "amorphous Zr₅₅Hf₂₁Ba₁₇Sc₇ oxide", "nominal_atomic_percent": {"Ba": 6.08, "Hf": 7.51, "O": 64.22, "Sc": 2.5, "Zr": 19.68}, "how_its_cells_were_made": "The learned potential PET-MAD-S 1.6 cooled 6 melts of about 100 atoms (starting temperature 3600 to 4400 K) at 79 to 98 K/ps, with its pressure corrected to DFT's, to 45% of their starting temperature, and then to 300 K in a few ps. VASP, in r²SCAN+rVV10 without spin, then relaxed each glass's atoms and volume at 0 K. Springs kept the hot anions from pairing. So fast a quench leaves more disorder than a real glass has, and the composition may really crystallise or unmix.", "cell": "Number 2 of 6. One cell's values scatter about the glass's.", "atoms_in_the_cell": {"Ba": 6, "Hf": 7, "O": 63, "Sc": 2, "Zr": 20}, "structure": {"method": "A learned potential's quench, last relaxed in r²SCAN+rVV10 by our DFT code.", "cubic_cell_side_angstrom": 11.075, "positions_angstrom": {"Ba": [[6.3, 7.84, 10.59], [8.6, 4.2, 9.67], [2.03, 6.8, 10.75], [1.71, 6.34, 3.85], [6.08, 0.9, 7.13], [3.37, 8.92, 7.97]], "Hf": [[7.6, 3.61, 2.79], [6.13, 6.53, 7.2], [3.41, 1.53, 9.42], [1.34, 1.83, 2.89], [8.78, 6.62, 1.99], [4.76, 1.7, 3.65], [0.48, 0.77, 10.58]], "O": [[9.04, 2.28, 3.27], [8.84, 4.57, 1.4], [8.21, 10.95, 8.16], [1.68, 5.53, 8.52], [6.54, 5.79, 9.08], [6.89, 5.87, 2.58], [2.93, 0.56, 3.93], [1.43, 7.69, 6.6], [7.73, 2.07, 1.03], [1.7, 0.29, 1.35], [5.86, 3.66, 7.2], [0.44, 8.71, 3.9], [5.35, 5.48, 5.45], [8.15, 2.5, 7.75], [4.06, 5.74, 2.89], [3.44, 3.36, 8.36], [10.83, 0.24, 3.17], [0.02, 4.58, 10.5], [3.9, 8.77, 10.72], [10.79, 10.6, 9.13], [5.59, 8.68, 3.0], [10.71, 5.75, 5.45], [6.03, 8.44, 7.81], [8.65, 7.89, 3.57], [8.24, 10.81, 2.98], [8.46, 8.42, 9.11], [1.03, 2.22, 7.27], [9.51, 2.36, 5.82], [3.56, 0.57, 7.66], [1.94, 4.84, 1.34], [10.68, 6.2, 2.23], [6.61, 2.58, 4.57], [2.27, 10.11, 5.81], [3.98, 2.33, 5.52], [10.59, 4.4, 7.57], [8.38, 4.7, 4.4], [10.19, 10.65, 0.6], [10.37, 2.1, 9.48], [0.47, 8.51, 0.61], [0.5, 3.72, 3.39], [2.33, 10.95, 10.03], [9.74, 8.05, 6.48], [4.92, 0.42, 10.29], [4.3, 5.87, 7.81], [0.84, 1.78, 4.84], [3.91, 7.9, 4.87], [4.84, 0.5, 1.86], [11.01, 2.18, 1.24], [5.63, 3.13, 2.19], [1.75, 2.33, 10.19], [10.55, 10.95, 6.22], [8.01, 10.5, 5.56], [7.97, 5.6, 6.81], [2.75, 9.25, 2.29], [2.07, 4.43, 5.77], [8.72, 7.88, 0.56], [6.34, 3.0, 9.9], [6.95, 7.69, 5.43], [4.46, 5.53, 11.0], [11.06, 7.58, 9.15], [4.11, 2.89, 10.98], [5.42, 10.86, 4.54], [3.15, 2.75, 2.75]], "Sc": [[9.27, 1.02, 1.68], [8.03, 9.13, 7.37]], "Zr": [[0.19, 3.63, 5.58], [3.95, 4.27, 6.45], [8.87, 6.59, 5.21], [3.53, 10.39, 0.6], [0.64, 9.71, 2.12], [9.42, 0.73, 4.6], [10.02, 8.92, 10.22], [5.02, 4.44, 9.41], [5.44, 6.74, 3.83], [0.39, 9.19, 5.78], [9.71, 1.11, 7.84], [0.97, 3.68, 8.88], [2.37, 1.08, 6.03], [10.99, 4.33, 1.43], [7.19, 9.52, 4.0], [7.61, 3.62, 6.14], [3.82, 4.31, 1.5], [3.82, 9.65, 3.99], [0.2, 6.43, 7.54], [5.84, 1.84, 0.42]]}}, "density": {"method": "The volume that VASP's r²SCAN+rVV10 gave after the learned potential's quench.", "known_error": "It was 4% from the measured density (root mean square) in 45 oxide glasses and dense films.", "g_per_cm3": 6.11}, "thermal_conductivity": {"method": "Calculated by the harmonic theory of Allen and Feldman, in r²SCAN+rVV10 without spin, by our plane-wave PAW DFT code. That relaxed the cell's atoms again at its volume, to 0.003 eV/Å, and found its force constants by perturbation theory, at 500 eV and Γ. They were interpolated to 4×4×4 wavevectors, with the long-ranged forces of the Born charges. A mode's diffusivity sums its couplings to the others by the heat flux, and we gave that sum's delta function a Gaussian's standard deviation of 1.1 meV, which is four spacings of the lower half of the modes. The modes have Bose–Einstein statistics, and the structure is frozen at every temperature. Anharmonicity, the long free paths of sound waves, any electrons' heat and a film's interfaces are left out.", "known_error": "It usually reads low, and it failed its check on films. For about 55 bulk oxide glasses at room temperature, it gave a median 0.8 of the measured value, and 0.65 to 1.1 for eight in ten. About a quarter of those were measured as diffusivities, which we multiplied by our own heat capacities. For 19 oxide and nitride films the median was 0.8 too, but that range was 0.5 to 1.6, and it predicted the changes between one laboratory's films no better than assuming none. In–Zn and In–Ga–Zn oxides read 0.45 to 0.75, and no oxide of Hf or Zr could be checked. Other temperatures are nearly unchecked, and the cold values can be much lower still, as Si₃N₄'s was at 100 K.", "at_300_k_w_per_m_k": 0.758, "along_x_y_and_z_at_300_k_w_per_m_k": [0.77, 0.72, 0.784], "by_temperature_w_per_m_k": {"100 K": 0.379, "150 K": 0.524, "200 K": 0.631, "250 K": 0.706, "300 K": 0.758, "400 K": 0.823, "500 K": 0.858, "600 K": 0.879}}, "dielectric_response": {"method": "Perturbation theory in r²SCAN+rVV10 by our DFT code, on a shifted 2×2×2 mesh, with the ions' part from the harmonic modes at Γ. One soft mode can dominate that part in a cell.", "known_error": "These weren't themselves checked against measurements. In 356 oxide cells both constants were a median 2% above those of a method in VASP, whose static constant erred by about 25% against measured oxides. That one was 1.6 to 1.8 times too high for five of nine films with much La or Zr, and only 0.4 to 0.6 of the four highest measured constants, those of Nb₂O₅, SrTa₂O₆, LaLuO₃ and a bismuth borate.", "electronic_dielectric_constant": 4.25, "static_dielectric_constant": 19.0, "mean_born_charges_e": {"Ba": 2.83, "Hf": 4.68, "O": -2.49, "Sc": 3.81, "Zr": 4.99}}, "run_times": ["r²SCAN+rVV10 relaxation, perturbation theory with a field and Allen–Feldman sums in our DFT code (98 atoms): 747 s on 16 vCPUs (AMD EPYC)."]}